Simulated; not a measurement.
{"formula": "AgGaAl", "space_group": "P3m1", "property": "relaxed structure and formation energy", "method": {"name": "r²SCAN", "program": "dft", "known_error": "On alloys and other crystals with few anions or none in our tests, it missed measured formation enthalpies by 0.05 eV per atom and volumes by 1.5% on average. Its competing phases and elements may have used any of our builds. Put on one zero, their energies agreed within 0.13 meV per atom in nine of ten, but about one magnetic run in fifty ended in another state."}, "notes": ["The hull is built from a list of measured and predicted phases of these elements, in the same method. Most of those were relaxed by a learned potential and then loosely by DFT, which in a few left the potential's cell as it was.", "In our tests the cohesive energies of 22 transition metals missed by 0.4 eV per atom on average, and a compound carries its elements' errors in proportion.", "The states at the Fermi level are averaged over about 0.1 eV.", "The formation energy is relative to fcc Ag, α-Ga and fcc Al.", "Our list of phases has no other structure of this formula, so none was compared."], "structure": {"cell": {"a": 3.003, "c": 6.401}, "sites": [["Ag", "1a", 0, 0, 0], ["Ga", "1b", "1/3", "2/3", 0.3387], ["Al", "1c", "2/3", "1/3", 0.6719]], "relaxed_in": "r²SCAN", "before_relaxation": {"source": "a calculated one from the Alexandria database", "space_group": "P3m1", "cell": {"a": 3.093, "c": 6.32}, "sites": [["Ag", "1a", 0, 0, 0], ["Ga", "1b", "1/3", "2/3", 0.3446], ["Al", "1c", "2/3", "1/3", 0.671]]}}, "values": {"formation_energy_eV_per_atom": 0.006, "energy_above_hull_meV_per_atom": 35, "cohesive_energy_eV_per_atom": 3.09, "band_gap_eV": 0.0, "states_at_fermi_level_per_eV_per_atom": 0.25, "unenhanced_sommerfeld_coefficient_mJ_per_K2_per_mol_of_atoms": 0.58, "density_g_per_cm3": 6.79, "volume_Å3_per_atom": 16.67, "magnetic_order": "none", "dimensions_of_bonding": 3, "is_polar": true, "nearest_neighbours_Å": {"Ag–Al": 2.72, "Ga–Al": 2.75}, "neighbours": {"Ag": "3 Al at 2.72 Å, 3 Ga at 2.78 Å and 6 Ag at 3.00 Å [cuboctahedron]", "Ga": "3 Al at 2.75 Å, 3 Ag at 2.78 Å and 6 Ga at 3.00 Å [cuboctahedron]", "Al": "3 Ag at 2.72 Å, 3 Ga at 2.75 Å and 6 Al at 3.00 Å [cuboctahedron]"}, "lowest_mixture_of_other_formulas": [{"formula": "AgAl", "space_group": "Pmmn", "share_of_atoms": 0.667, "formation_energy_eV_per_atom": -0.043, "structure_is_from": "Alexandria"}, {"formula": "Ga", "share_of_atoms": 0.333}], "energy_above_that_mixture_meV_per_atom": 35}, "notes_on_the_results": {"notes": ["DFT reaches this structure both by itself and after a learned potential has taken the relaxation's first steps. No distortion of lower symmetry was looked for, except any that an order of spins or orbitals brings, so the crystal may be unstable against one.", "No lower state came from starting with parallel spins."]}, "run_times": {"relaxation_and_ground_state": ["The learned potential PET-MAD, first guess at the structure, which DFT may not use (3 atoms): 11 s on 4 vCPUs (Intel Xeon).", "r²SCAN single point, 5 runs (3 atoms): from 6 s (864 k-points, light settings) to 10 s (864 k-points, spin-polarised, light settings) on 4 vCPUs (AMD EPYC), summing to 44 s.", "r²SCAN relaxation, 3 runs (3 atoms): from 11 s (375 k-points, 8 steps) to 18 s (882 k-points, 9 steps) on 4 vCPUs (AMD EPYC), summing to 44 s.", "r²SCAN relaxation (3 atoms, 4,608 k-points, 6 steps): 13 s on 16 vCPUs (AMD EPYC).", "r²SCAN single point with band energies (3 atoms, 882 k-points, bands at 449 k-points): 17 s on 4 vCPUs (AMD EPYC).", "Together these used 11 vCPU-minutes."]}}